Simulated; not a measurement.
{"formula": "YSc3Se6", "space_group": "P2_1/m", "property": "point defect", "of": {"defect": "interstitial Sc"}, "method": {"name": "DD-RSH-CAM supercell at one k-point, with the atoms held where r²SCAN left them after a search in PBEsol, and corrected for its size", "program": "VASP 6.6.1, with our DFT code for the band gap and the permittivities, and pydefect 0.10.1 for the correction"}, "notes": ["Charges from +3 to +1 were calculated, in a supercell of 60 atoms whose images lie 11.4 Å apart. There, at one mean-value k-point, away from Γ, VASP relaxed six defect structures with PBEsol, and then, with r²SCAN, the best at each charge that the defect held. A relaxation stops, often at its first step in the second functional, once it is predicted to gain under 4 meV more in the first or 8 meV in the second, and that gain is counted. One that runs out of steps may have up to 50 meV left. The size correction (after Kumagai and Oba) uses a static permittivity of 18 to 22 by axis.", "VASP then ran DD-RSH-CAM on three of the defect's structures and on the perfect cell, with the atoms held. Those are the states that were stable in r²SCAN or might become so, with any other spin that lay lowest in PBEsol but that neither of the two could hold, and the hybrid hasn't tested any other charge. The valence-band top is the perfect cell's highest level, moved by r²SCAN's step from its k-point to the true top, and the gap of 1.3 eV is DD-RSH-CAM's by our DFT code. DD-RSH-CAM's share of exact exchange falls from 100% at short range to 12% at long range, which is the inverse of the crystal's electronic permittivity, and is half way between at 0.4 Å.", "Where Sc has a partly filled d or f shell, its levels are less sure, since its structures and spins come from semilocal functionals, and a hybrid too can misplace such a shell.", "Each charge's spin was chosen at a k-point that splits degenerate levels, and in PBEsol unless another came close there, so a higher one may be the true one. Only its likeliest places were calculated, so a lower one may have been missed. Only the nearest neighbours are listed, so longer bonds may be left out."], "caution": "Some of these results are doubtful; see the notes after them.", "structure": {"cell": {"a": 11.561, "b": 3.909, "c": 11.381, "beta": 112.37}, "sites": [["Y", "2e", 0.0491, 0.25, 0.2056], ["Sc", "2e", 0.1662, 0.25, 0.5957], ["Sc", "2e", 0.437, 0.25, 0.338], ["Sc", "2e", 0.7058, 0.25, 0.9802], ["Se", "2e", 0.1064, 0.25, 0.9684], ["Se", "2e", 0.3923, 0.25, 0.5616], ["Se", "2e", 0.4534, 0.25, 0.113], ["Se", "2e", 0.7418, 0.25, 0.757], ["Se", "2e", 0.7911, 0.25, 0.2385], ["Se", "2e", 0.9264, 0.25, 0.5878]], "relaxed_in": "r²SCAN", "starting_structure": "a calculated one from the Alexandria database"}, "values": {"host_band_gap_eV": 1.32, "stable_charges": null, "transition_levels": [{"charges": "+3/+2", "above_valence_band_eV": null, "below_conduction_band_eV": null}, {"charges": "+2/+1", "above_valence_band_eV": null, "below_conduction_band_eV": null}, {"charges": "+1/0", "above_valence_band_eV": null, "below_conduction_band_eV": null}]}, "ground_state": {"method": "r²SCAN", "program": "our DFT code", "energy_above_hull_meV_per_atom": 38, "magnetic_order": "none"}, "notes_on_the_results": {"notes": ["A carrier is widely spread in the hybrid. In so small a cell its exchange with itself and the size correction then make its level too deep, so that isn't settled.", "As the Fermi level rises through the gap, the defect's charge seems to go from +3 to +2, then +1, then 0. (+3/+2) isn't settled, and came out 0.98 eV above the valence-band top and 0.34 eV below the conduction-band bottom. (+2/+1) isn't settled: at a charge of +1, a further electron may well be held like the one before it, but this method can't show by how much. (+1/0) isn't settled: at a charge of +1, a further electron may well be held like the one before it, but this method can't show by how much. It isn't known whether the defect can turn negative.", "Counting from the valence-band top, the study from r²SCAN's energies, in HSE06's gap of 1.2 eV, has (+3/+2) at 0.85 eV; (+2/+1) not settled; (+1/0) not settled. That puts (+3/+2) 0.32 eV below HSE06's conduction-band bottom. Not all of that study's levels are settled.", "At a charge of +3, it has 6 Se at 2.57 to 2.88 Å. At a charge of +2, with one unpaired electron and 46% of the atoms' spin on three Sc and three Y, it has 6 Se at 2.58 to 2.87 Å.", "In DD-RSH-CAM some of the charge is in a band at a charge of +1, so that state is left out.", "At a charge of +2 a carrier has a wide orbital, which in so small a cell gains up to 0.19 eV too much by exchange with itself, so it may be bound that much less.", "These further numbers aren't settled. A state at a charge of +1 isn't counted, since some of the charge is in a band. If it is counted, then by DD-RSH-CAM's own states, at +3, +2 and +1, (+2/+1) lies 0.16 eV below the conduction-band bottom. The energy of so spread an electron depends on the cell. At its one k-point, the perfect crystal's lowest empty level lies 0.35 eV above the conduction-band bottom, and the electron gains up to 0.19 eV by exchange with itself.", "The remaining notes are on the crystal's structure and ground state.", "At its size, the gap in r²SCAN is typically 20 to 40% too narrow, by our tests, and can be under half the real one."], "on_the_method": {"known_error": "This sort of defect wasn't checked systematically, but donors' levels deeper than 0.1 eV were 0.4 eV from measured ones on average, and anion vacancies' 0.2 eV."}}, "run_times": {"this_property": ["Our DFT code, r²SCAN DFPT permittivity and Born charges with their ground state (20 atoms, 90 k-points, further k-points of its own for the field's response): 3.4 min on 16 vCPUs (Intel Xeon).", "Our DFT code, RPA@r²SCAN dielectric matrix at one q-point with its ground state (20 atoms, 2 k-points, 1,984 empty bands, 150 eV screening cutoff): 2.4 min on 16 vCPUs (Intel Xeon).", "Our DFT code, DD-RSH-CAM single point (20 atoms, 48 k-points): 5.4 min on 32 vCPUs (Intel Xeon).", "Our DFT code, r²SCAN single point (20 atoms, 24 k-points): 44 s on 4 vCPUs (Intel Xeon).", "Our DFT code, HSE06 single point (20 atoms, 48 k-points): 3.9 min on 32 vCPUs (Intel Xeon).", "Our DFT code, r²SCAN single point with band energies (20 atoms, 48 k-points, bands at 4 k-points): 11 s on 16 vCPUs (AMD EPYC).", "Our DFT code, r²SCAN DFPT Γ-point phonons, permittivity and Born charges with their ground state (20 atoms, 90 k-points, further k-points of its own for the field's response): 5.5 min on 16 vCPUs (AMD EPYC).", "pydefect, finite-size charge corrections, 11 runs: 2 to 4 s each on 4 vCPUs, summing to 27 s.", "Its runs, timed or not, include those on the perfect crystal, and the semilocal search for the defect's structures."]}}